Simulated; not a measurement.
{"formula": "BiHfZrO6", "space_group": "Cmm2", "property": "effective masses", "method": {"name": "r²SCAN without spin–orbit coupling or phonons, as the bare bands' conductivity masses, averaged over each edge's carriers at 300 K", "program": "The DFT code and BoltzTraP2 26.3.1"}, "notes": ["A carrier's mass is the harmonic mean over directions.", "The distance to the next band is the least at one k-point, among the states within 0.1 eV of the edge.", "Coordinates of k are in the reciprocal axes of the conventional cell."], "caution": "Some of these results are doubtful; see the notes after them.", "structure": {"cell": {"a": 6.924, "b": 7.049, "c": 9.979}, "sites": [["Bi", "2a", 0, 0, 0], ["Bi", "2b", 0, 0.5, 0.4992], ["Hf", "2a", 0, 0, 0.3345], ["Hf", "2b", 0, 0.5, 0.8337], ["Zr", "2a", 0, 0, 0.6664], ["Zr", "2b", 0, 0.5, 0.1636], ["O", "4d", 0.1936, 0, 0.4989], ["O", "4d", 0.2033, 0, 0.1883], ["O", "4d", 0.2042, 0, 0.8124], ["O", "4e", 0, 0.3028, 0.338], ["O", "4e", 0, 0.3055, 0.6625], ["O", "4e", 0, 0.3228, 0.9977]], "relaxed_in": "r²SCAN", "starting_structure": "a calculated one from the Alexandria database"}, "values": {"electron_mass_mₑ": 1.1, "electron_masses_by_direction_mₑ": {"along a": 0.64, "along b": 1.0, "along c": 3.6}, "electron_density_of_states_mass_mₑ": 1.2, "effective_density_of_conduction_states_at_300_K_per_cm3": 3.1e+19, "conduction_bottom_at": "zone-boundary point k = (0, 1, 0)", "distance_to_the_next_conduction_band_eV": 3.26, "hole_mass_mₑ": 0.95, "hole_masses_by_direction_mₑ": {"along b": 0.4, "along c": 1.6, "along a": 39}, "hole_density_of_states_mass_mₑ": 3.0, "effective_density_of_valence_states_at_300_K_per_cm3": 1.3e+20, "valence_top_at": "near k = (0, 0.52, 0.5)", "distance_to_the_next_valence_band_eV": 1.13}, "ground_state": {"method": "r²SCAN", "program": "dft", "energy_above_hull_meV_per_atom": 87, "magnetic_order": "none"}, "notes_on_the_results": {"notes": ["The gap of these bands, 0.66 eV, is well under HSE06's with spin–orbit coupling, 1.33, so their edges may be other states than the real ones, or have other shapes.", "The remaining notes are on the crystal's structure and ground state.", "At its size, the gap in r²SCAN is typically 20 to 40% too narrow, by our tests, and can be under half the real one."], "on_the_method": {"known_error": "These bands' gap is far from HSE06's, which our tests don't cover, and a light band's mass can then be off by a factor of two or more."}}, "run_times": {"this_property": ["r²SCAN single point with band energies, 6 runs (18 atoms, 100 k-points): from 11 s (bands at 36 k-points) to 52 s (bands at 320 k-points) on 16 vCPUs (AMD EPYC), summing to 2.7 min.", "r²SCAN single point with band energies (18 atoms, 100 k-points, bands at 1 k-point): 20 s on 4 vCPUs (AMD EPYC).", "BoltzTraP2, band interpolation and Boltzmann transport (18 atoms, 2 bands, 527 irreducible k-points): 16 s on 4 vCPUs (AMD EPYC).", "Together these used 46 vCPU-minutes."]}}